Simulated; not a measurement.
{"guest": "B", "face": "NiSi(010)", "about": "B on the face and between the atoms under it. That bears on whether it gathers at the face of a growing film of NiSi, or is buried in it. The face was cut from the crystal with a = 5.16, b = 3.36, c = 5.60 Å, with Ni and Si outermost.", "coverage": "1 B atom in the cell, or 1.7 on each nm²", "method": "Plane-wave PAW DFT in VASP 6.6.1, with its usual datasets at 450 eV. rev-vdW-DF2 made the structures, from the proposals of the learned potential PET-MAD. RPBE, BEEF-vdW and r²SCAN+rVV10 are single points on those, with all lengths scaled to each one's own lattice. The face is an ideal one, in a small cell with no other defect, and energies are electronic unless they say otherwise. The slab is Ni28Si28, 10.0 Å thick with its lowest 16 atoms held, in a cell of 0.58 nm² by 23.6 Å. Its k-mesh is 3×3 for structures and 5×5 for energies, which are extrapolated from a Gaussian smearing of 0.2 eV, and have a dipole correction. The slab's runs have no spin, and each state was tested for a magnet from one start in rev-vdW-DF2. Against rev-vdW-DF2's, lengths are +1.0% in RPBE, +0.5% in BEEF-vdW, -0.8% in r²SCAN+rVV10. A depth is measured from the surface that a ball of radius 4 Å traces as it rolls over the film's nuclei. An atom is on the face where that is negative, shallow down to 2.15 Å, and deep from there to 4.3 Å.", "search": "PET-MAD relaxed 224 starts of the atom, on the face and under it, and found 11 minima that leave the other atoms on their sites. DFT relaxed the lowest few of each zone, and also started in up to three shallow holes where PET-MAD has no minimum. A zone's state is the lowest that ended there. Any structure in which whole planes of the film had slid was set aside, even if lower, since these values are for the unfaulted film. PET-MAD then tried 96 bands between near minima, and 48 pushes of the atom. A top is the highest saddle that DFT converged on the lowest route that was found between two states, and was followed down on both sides. A route may begin at any site on the face whose depth is less than −0.8 Å, since moves along the face are taken to be easier. A lower state or route may exist, and a hop this near the face needn't have the bulk's barrier. Last, as a test, each buried state with a film atom over 0.6 Å off its clean site was shaken at random, by about 0.08 Å an atom, and relaxed again. One such shake can miss an unstable state.", "known_errors": ["Our check against measurements, mostly quoted ones, had only lone atoms in pure metals, with no halogen and only two on a lattice site. It added the interstitials' zero-point energies. For the deepest H's energy against the enthalpy of solution in the bulk, in 14 cases (H), rev-vdW-DF2 was off by a mean 0.11 eV (24% of their mean size), and by 21% in the changes between them, which met our mark. The first figure is 42% in RPBE, 52% in BEEF-vdW and 23% in r²SCAN+rVV10. For the face's state against the deepest, beside the enthalpy of segregation, in 15 cases (C, S, Si and H), rev-vdW-DF2 was off by a mean 0.29 eV (23% of their mean size), and by 56% in the changes between them, which missed our mark. The first figure is 25% in RPBE, 25% in BEEF-vdW and 30% in r²SCAN+rVV10. Those on a lattice site were off by 0.70 eV (50%) and 0.75 eV (79%), against measurements that we had marked beforehand as weak.", "For the barriers against measured ones, most of which are of diffusion in the bulk and were set beside the inner hop's, in 15 cases (C, H, N and O), rev-vdW-DF2 was off by a mean 0.24 eV (18% of their mean size), and by 34% in the changes between them, which missed our mark. The first figure is 17% in RPBE, 19% in BEEF-vdW and 19% in r²SCAN+rVV10.", "In random samples, the differences between a case's states and tops moved by a mean 0.01 eV (1% of their mean size) and at most 0.10 eV, in 174 cases, with two more k-points each way in rev-vdW-DF2. Lone atoms' formation energies then moved by a mean 0.01 eV (1% of their mean size) and at most 0.14 eV, in 171 cases. The Bader charges' grid wasn't tested.", "Our DFT code, a second code with its own datasets, differed on the energies between states and tops by a mean 0.02 eV (1% of their mean size) and at most 0.14 eV, in 122 cases, and in r²SCAN+rVV10 by a mean 0.02 eV (1% of their mean size) and at most 0.15 eV, in 122 cases. It didn't repeat the formation energies.", "On lattice sites, a larger slab moved those differences in rev-vdW-DF2 by a mean 0.11 eV (13% of their mean size) and at most 0.53 eV, in 18 cases, and the formation energies by a mean 0.09 eV (5% of their mean size) and at most 0.59 eV, in 20 cases.", "Between the atoms, a larger slab moved those differences in rev-vdW-DF2 by a mean 0.08 eV (4% of their mean size) and at most 0.37 eV, in 9 cases, and the formation energies by a mean 0.05 eV (4% of their mean size) and at most 0.20 eV, in 9 cases.", "With three times the starts, on the same potential, 1 of 119 states and 1 of 15 tops were new or over 0.05 eV lower."], "states": {"on the face": {"formation_energy_eV": {"from": "BH3 less 3/2 H2, in the gas", "rev-vdW-DF2": -0.45, "RPBE": -0.24, "BEEF-vdW": -0.28, "r²SCAN+rVV10": -0.47, "range": "0.23 eV, 64% of their mean size", "signs": "agree"}, "in_rev-vdW-DF2": {"depth_Å": -0.92, "height_over_the_clean_face's_outermost_atoms_Å": 0.56, "nearest_neighbours_Å": {"Si": [1.93, 1.99], "Ni": [1.96, 2.22]}, "bader_charge_e": -0.97, "largest_move_of_a_film_atom_Å": 0.26, "strain_energy_of_the_film_without_its_guests_on_the_structures_mesh_eV": 0.22, "wavenumbers_cm-1": "323 384 770", "it_and_its_neighbours_Å": "B 0.00 0.00 0.56; Si -1.81 0.50 0.13; Ni 1.43 -1.20 -0.03; Si 1.56 1.18 0.21; Ni -0.08 0.33 -1.63"}}, "shallow": {"formation_energy_eV": {"from": "BH3 less 3/2 H2, in the gas", "rev-vdW-DF2": 0.36, "RPBE": 0.54, "BEEF-vdW": 0.42, "r²SCAN+rVV10": 0.42, "range": "0.18 eV, 41% of their mean size", "signs": "agree"}, "energy_over_that_on_the_face_eV": {"rev-vdW-DF2": 0.82, "RPBE": 0.78, "BEEF-vdW": 0.69, "r²SCAN+rVV10": 0.89, "range": "0.20 eV, 25% of their mean size", "signs": "agree"}, "in_rev-vdW-DF2": {"depth_Å": 1.33, "height_over_the_clean_face's_outermost_atoms_Å": -1.5, "nearest_neighbours_Å": {"Si": [2.05, 2.06, 2.09, 2.14], "Ni": [2.06, 2.09]}, "bader_charge_e": -1.32, "largest_move_of_a_film_atom_Å": 1.4, "strain_energy_of_the_film_without_its_guests_on_the_structures_mesh_eV": 1.94, "wavenumbers_cm-1": "491 540 581", "it_and_its_neighbours_Å": "B 0.00 0.00 -1.50; Si 0.30 -0.87 -3.33; Si 0.41 -0.93 0.29; Ni -0.12 2.04 -1.22; Ni -1.26 -1.66 -1.63; Si 2.09 -0.11 -1.53; Si -2.02 0.68 -1.47"}}, "deep": {"formation_energy_eV": {"from": "BH3 less 3/2 H2, in the gas", "rev-vdW-DF2": 0.72, "RPBE": 0.89, "BEEF-vdW": 0.77, "r²SCAN+rVV10": 0.79, "range": "0.17 eV, 21% of their mean size", "signs": "agree"}, "energy_over_that_on_the_face_eV": {"rev-vdW-DF2": 1.18, "RPBE": 1.13, "BEEF-vdW": 1.05, "r²SCAN+rVV10": 1.26, "range": "0.21 eV, 18% of their mean size", "signs": "agree"}, "in_rev-vdW-DF2": {"depth_Å": 2.75, "height_over_the_clean_face's_outermost_atoms_Å": -3.22, "nearest_neighbours_Å": {"Ni": [2.09, 2.24, 2.3, 2.31, 2.32, 2.4], "Si": [2.1, 2.1, 2.12, 2.2]}, "bader_charge_e": -0.89, "largest_move_of_a_film_atom_Å": 0.3, "strain_energy_of_the_film_without_its_guests_on_the_structures_mesh_eV": 0.7, "wavenumbers_cm-1": "357 486 497", "it_and_its_neighbours_Å": "B 0.00 0.00 -3.22; Ni 2.08 0.14 -3.27; Si 0.68 -0.69 -1.36; Si 0.65 -0.68 -5.10; Si -1.55 -1.45 -3.25; Si -1.08 1.92 -3.26; Ni -1.59 0.18 -1.65; Ni 0.57 1.61 -1.68; Ni 0.83 -2.15 -3.27; Ni -1.60 0.20 -4.89; Ni 0.59 1.62 -4.88"}}}, "barriers": {"rates": "By transition-state theory for one atom, at kT/h over the highest in free energy of the top and the two states, with no tunnelling or count of equivalent paths. Only that atom vibrates, harmonically and as in rev-vdW-DF2, with modes under 50 cm⁻¹ raised to that. At a top it has the two modes across its own motion.", "°C": [200, 300, 400], "from the face to the shallow state": {"route": "PET-MAD's route has 4 saddles, of which DFT tried the highest 3. DFT tried the tops of 3 routes.", "inward": {"barrier_eV": {"rev-vdW-DF2": 1.23, "RPBE": 1.21, "BEEF-vdW": 1.18, "r²SCAN+rVV10": 1.35, "range": "0.17 eV, 14% of their mean size"}, "rev-vdW-DF2_zero_point_change_to_the_top_eV": -0.03, "rev-vdW-DF2_prefactor_at_300_°C_per_s": "7.7e+12", "log10_rate_constant_per_s": {"rev-vdW-DF2": [0.0, 2.3, 3.9], "RPBE": [0.3, 2.5, 4.1], "BEEF-vdW": [0.6, 2.8, 4.3], "r²SCAN+rVV10": [-1.2, 1.3, 3.0], "range": [1.8, 1.5, 1.3]}}, "outward": {"barrier_eV": {"rev-vdW-DF2": 0.42, "RPBE": 0.43, "BEEF-vdW": 0.48, "r²SCAN+rVV10": 0.46, "range": "0.06 eV, 13% of their mean size"}, "rev-vdW-DF2_zero_point_change_to_the_top_eV": -0.04, "rev-vdW-DF2_prefactor_at_300_°C_per_s": "1.1e+13", "log10_rate_constant_per_s": {"rev-vdW-DF2": [9.0, 9.7, 10.2], "RPBE": [8.8, 9.6, 10.1], "BEEF-vdW": [8.3, 9.1, 9.8], "r²SCAN+rVV10": [8.5, 9.4, 9.9], "range": [0.7, 0.6, 0.4]}}, "top_in_rev-vdW-DF2": {"depth_Å": 0.81, "height_over_the_clean_face's_outermost_atoms_Å": -1.04, "nearest_neighbours_Å": {"Ni": [2.01, 2.05, 2.41], "Si": [2.06, 2.1, 2.24]}, "bader_charge_e": -0.79, "largest_move_of_a_film_atom_Å": 1.34, "strain_energy_of_the_film_without_its_guests_on_the_structures_mesh_eV": 1.98, "wavenumbers_cm-1": "337 643", "it_and_its_neighbours_Å": "B 0.00 0.00 -1.04; Ni -0.16 1.98 -1.34; Ni -1.54 -1.12 -1.78; Si -0.51 -1.40 0.38; Si 1.91 0.60 -1.67; Si 0.02 -0.30 -3.26; Ni 1.99 -1.07 -0.20"}, "minima_on_its_two_sides_in_rev-vdW-DF2": {"outer": {"is": "on the face", "depth_Å": -0.33, "eV_against_the_top_on_the_structures_mesh": -0.79}, "inner": {"is": "shallow", "depth_Å": 1.32, "eV_against_the_top_on_the_structures_mesh": -0.43}}}, "from the shallow state to the deep state": {"route": "PET-MAD's route has 10 saddles, of which DFT tried the highest 4. DFT tried the tops of 3 routes.", "inward": {"no_single_barrier_or_rate": "In rev-vdW-DF2 on the structures' mesh, the route passes a minimum 0.75 eV under this state, at a depth of -0.6 Å, from which it has to climb 1.33 eV. That minimum would hold the atom, and the top's height wouldn't give the time that this way takes.", "top_over_this_state_eV": {"rev-vdW-DF2": 0.56, "RPBE": 0.58, "BEEF-vdW": 0.66, "r²SCAN+rVV10": 0.68, "range": "0.12 eV, 19% of their mean size"}}, "outward": {"no_single_barrier_or_rate": "In rev-vdW-DF2 on the structures' mesh, the route passes a minimum 1.11 eV under this state, at a depth of -0.6 Å, from which it has to climb 1.17 eV. That minimum would hold the atom, and the top's height wouldn't give the time that this way takes.", "top_over_this_state_eV": {"rev-vdW-DF2": 0.2, "RPBE": 0.23, "BEEF-vdW": 0.3, "r²SCAN+rVV10": 0.31, "range": "0.11 eV, 42% of their mean size"}}, "top_in_rev-vdW-DF2": {"depth_Å": 2.15, "height_over_the_clean_face's_outermost_atoms_Å": -2.6, "nearest_neighbours_Å": {"Si": [2.02, 2.09, 2.42], "Ni": [2.03, 2.1, 2.12, 2.15]}, "bader_charge_e": -0.79, "largest_move_of_a_film_atom_Å": 1.05, "strain_energy_of_the_film_without_its_guests_on_the_structures_mesh_eV": 1.63, "wavenumbers_cm-1": "484 555", "it_and_its_neighbours_Å": "B 0.00 0.00 -2.60; Si 0.60 0.01 -0.67; Ni 1.87 0.45 -3.26; Si -1.67 -1.03 -3.30; Ni 0.63 -1.87 -3.31; Ni -1.77 0.48 -1.54; Ni 0.31 1.98 -1.82; Si 0.32 -0.28 -4.98"}, "minima_on_its_two_sides_in_rev-vdW-DF2": {"outer": {"is": "with one of the film's atoms moved by over 1.5 Å", "depth_Å": 1.72, "eV_against_the_top_on_the_structures_mesh": -1.2}, "inner": {"is": "deep", "depth_Å": 2.75, "eV_against_the_top_on_the_structures_mesh": -0.23}}}}, "doubts": ["Some of these results are doubtful; see the notes after them."], "notes_on_the_results": {"doubts": ["The shallow state has one of the film's atoms 1.4 Å off its site, so its energy includes that rearrangement.", "The shallow state isn't the lowest that was found. A structure with one of the film's atoms moved by over 1.5 Å lies 1.05 eV lower, in rev-vdW-DF2 on the structures' mesh, and such structures weren't sought for themselves."]}, "run_times": ["rev-vdW-DF2 single points on a crystal at several volumes in VASP (8 atoms): 1,259 s on 16 vCPUs (AMD EPYC).", "RPBE single points on a crystal at several volumes in VASP (8 atoms): 200 s on 16 vCPUs (AMD EPYC).", "BEEF-vdW single points on a crystal at several volumes in VASP (8 atoms): 592 s on 16 vCPUs (AMD EPYC).", "r²SCAN+rVV10 single points on a crystal at several volumes in VASP (8 atoms): 719 s on 16 vCPUs (AMD EPYC).", "a search with the learned potential PET-MAD, 6 runs (56 to 57 atoms): 18 to 5,484 s each on 16 vCPUs (AMD EPYC, Intel Xeon).", "rev-vdW-DF2 relaxation of a slab in VASP, with the learned potential PET-MAD choosing the steps, 15 runs (56 to 57 atoms): 220 to 2,089 s each on 16 vCPUs (AMD EPYC, Intel Xeon).", "rev-vdW-DF2 single point on a slab in VASP, with Bader's charges by critic2, 8 runs (56 to 57 atoms): 387 to 667 s each on 16 vCPUs (AMD EPYC, Intel Xeon).", "RPBE, BEEF-vdW and r²SCAN+rVV10 single points on a slab in VASP, 6 runs (56 to 57 atoms): 1,999 to 3,747 s each on 16 vCPUs (AMD EPYC, Intel Xeon).", "rev-vdW-DF2 test for spin in VASP (56 atoms): 1,442 s on 16 vCPUs (AMD EPYC).", "rev-vdW-DF2 test for spin, force constants of a guest, and single point without it in VASP, 5 runs (57 atoms): 2,477 to 6,725 s each on 16 vCPUs (AMD EPYC, Intel Xeon).", "rev-vdW-DF2 search for a saddle in VASP, with the learned potential PET-MAD choosing the steps, 12 runs (57 atoms): 454 to 1,824 s each on 16 vCPUs (AMD EPYC, Intel Xeon).", "rev-vdW-DF2 relaxations from a saddle's two sides in VASP, with the learned potential PET-MAD choosing the steps, 2 runs (57 atoms): 2,771 to 3,128 s each on 16 vCPUs (AMD EPYC).", "rev-vdW-DF2 band between two minima in VASP, with the learned potential PET-MAD choosing the steps (57 atoms): 4,576 s on 32 vCPUs (Intel Xeon).", "rev-vdW-DF2 relaxation of a molecule, and its single points in four functionals, in VASP, 2 runs (2 to 4 atoms): 132 to 462 s each on 16 vCPUs (AMD EPYC)."]}